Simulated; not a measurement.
{"material": "AlN with Li on 12.5% of the cation sites and Ta on 12.5% of the cation sites, stress-free", "series": ["AlN with 6 Li on cation sites and 6 X on cation sites, in a cell of 48 formula units, stress-free: the element X changes", "AlN with n Li on cation sites and n Ta on cation sites, in a cell of 48 formula units, stress-free: the number n changes"], "method": "Plane-wave PAW DFT in our DFT code, with static nuclei, in a neutral periodic cell of 48 formula units, Al36Li6Ta6N48. Structures were searched with the learned potential PET-MAD, which also proposed the steps, and relaxed on r²SCAN+rVV10's forces at the k-point (¼, ¼, ¼). Values in r²SCAN, PBEsol and LDA are each relaxed again in that functional, on its own lattice, and HSE06's are single points on the r²SCAN+rVV10 structures. Energies, gaps and charges are taken on four k-points that include Γ, after a search for lower electronic states, which also tries spin in the main method, and in the others if the gap is narrow. A gap is between the last filled and the first empty level there, a defect's included. The smooth cutoff is centred at 570 eV, or 510 eV in HSE06. The cell's size and c/a are free, and it keeps its hexagonal shape. The cations are in one fixed quasi-random arrangement. Coordinations are Hoppe's effective ones, with their weighted bond lengths. The dopants' and vacancies' sites aren't searched again in the reversed state, so it can differ in energy. Uniform reversal is a climbing elastic band on which the columns of atoms along c are held in step. The atoms are otherwise free. A barrier is its top over the starting state. That top wasn't tested for a second unstable direction, so a lower way may lie beside it. The polarisation is half the charge that a reversal moves along c, by Berry phases. Those phases, and the images' and the reversed state's energies, are at (¼, ¼, ¼). The steepest slope is the field along c at which the band's own path would run downhill throughout. Nothing is relaxed in a field, so it only estimates the intrinsic coercive field. Real films switch by nuclei and moving walls, at lower fields. The free path holds no atoms, and its barrier depends on the cell's size. It was searched with PET-MAD, on which its way between the saddles rests. The other methods have only the saddle that is highest in the main one.", "known_errors": ["The checks against measurements give mean differences, for r²SCAN+rVV10 unless another method is named. Our marks were set beforehand. A value's is in brackets, and changes between compositions or stresses have to be within 50% of their size, with 80% going the right way.", "The polarisation, against the remanent one of AlScN, AlBN, AlYN, AlGdN, GaScN and ZnMgO films: 7% off on 15 values (mark 10%); the changes are 37% off; 6 of 6 go the right way. This met our marks.", "The steepest slope of a uniform reversal's energy against its polarisation, in stress-free cells, against alloy films' coercive fields: 4.0 times as large on 9 values (mark 50%). This missed our marks. In clamped AlScN it's 6 times. Films switch by nuclei and moving walls.", "That slope's relative changes, against those of coercive fields: the changes are 39% off; 12 of 14 go the right way. This met our marks.", "Barriers have no measured values. Other dopants weren't checked, nor the effects of vacancies.", "VASP's r²SCAN+rVV10 differs by 1% on 6 barriers (of 228 meV per formula unit on average).", "In undoped crystals, on 24 barriers (of 409 meV per formula unit on average), the differences from the RPA are 3% for r²SCAN+rVV10, 4% for r²SCAN, 8% for PBEsol, 4% for LDA and 2% for HSE06.", "The free path is searched twice, the second time harder, and the lower sound one is kept. ", "Our DFT code warns that the Berry phases' mesh is coarse, but 2×2×4 k-points changed 7 polarisations by 0.2% at most.", "Another quasi-random arrangement of the dopants changed 12 uniform barriers by 4% on average, and 19 meV per formula unit at most."], "starting_state": {"r²SCAN+rVV10": {"a_A": 3.203, "c_A": 4.867, "c_over_a": 1.519, "mean_u": 0.4006, "least_and_most_buckling_of_a_column_A": [0.18, 0.62], "volume_per_cation_site_A3": 21.62, "by_element": {"Al": {"coordination": 3.8, "bond_A": 1.885, "bader_charge_e": 2.5}, "Ta": {"coordination": 4.0, "bond_A": 1.964, "bader_charge_e": 2.53}, "Li": {"coordination": 3.7, "bond_A": 2.023, "bader_charge_e": 0.87}, "N": {"coordination": 3.8, "bond_A": 1.91, "bader_charge_e": -2.3}}}, "gap_eV": {"r²SCAN+rVV10": 0.31, "HSE06": 0.94}}, "uniform_reversal": {"by the layered hexagonal structure": {"motion": "Each buckled layer flattens, and buckles the other way.", "barrier_meV_per_formula_unit": {"r²SCAN+rVV10": 75.0, "r²SCAN": 84.8, "PBEsol": 48.3, "LDA": 42.5, "HSE06": 74.0}, "polarisation_uC_per_cm2": {"r²SCAN+rVV10": 110.3, "r²SCAN": 110.6, "PBEsol": 107.8, "LDA": 108.7}, "steepest_slope_as_a_field_there_and_back_MV_per_cm": {"r²SCAN+rVV10": [11.5, 19.4], "r²SCAN": [10.1, 22.4], "PBEsol": [11.9, 17.4], "LDA": [12.5, 17.4]}, "reversed_state's_energy_meV_per_formula_unit": {"r²SCAN+rVV10": -40.4, "r²SCAN": -41.7, "PBEsol": -36.9, "LDA": -37.1}, "r²SCAN+rVV10": {"anions'_mean_travel_against_the_cations_A": 0.992, "effective_charge_of_an_anion_over_that_travel_e": -3.0, "images": {"charge_switched_uC_per_cm2": [0.0, 10.1, 25.1, 46.1, 71.7, 98.5, 112.3, 129.1, 156.7, 180.3, 198.6, 211.9, 220.7], "energy_meV_per_formula_unit": [0.0, 7.7, 24.7, 42.3, 53.0, 56.8, 75.2, 39.2, 24.2, 7.3, -14.1, -33.1, -40.4], "largest_force_left_eV_per_A": 0.08}}, "top": {"r²SCAN+rVV10": {"a_A": 3.344, "c_A": 4.242, "c_over_a": 1.269, "mean_u": 0.5039, "least_and_most_buckling_of_a_column_A": [-0.24, 0.16], "volume_per_cation_site_A3": 20.54, "by_element": {"Al": {"coordination": 4.3, "bond_A": 1.935, "bader_charge_e": 2.52}, "Ta": {"coordination": 4.1, "bond_A": 1.962, "bader_charge_e": 2.52}, "Li": {"coordination": 4.6, "bond_A": 2.096, "bader_charge_e": 0.88}, "N": {"coordination": 4.3, "bond_A": 1.955, "bader_charge_e": -2.31}}}, "gap_eV": {"r²SCAN+rVV10": 0.6, "HSE06": 1.3}}}}, "lowest_free_path_found": {"search": "PET-MAD relaxed 10 paths, towards 1 reversed state. The one that was kept, by its r²SCAN+rVV10 top, began as the route by the layered hexagonal structure, taken by single columns. It has 15 high summits in PET-MAD, of which r²SCAN+rVV10 refined 1.", "barrier_meV_per_formula_unit": {"r²SCAN+rVV10": 12.0, "r²SCAN": 12.1, "PBEsol": 11.5, "LDA": 10.5, "HSE06": 11.2}, "r²SCAN+rVV10": {"barrier_eV_per_cell": 0.58, "barrier_over_the_lowest_uniform_one": 0.16, "columns_at_the_top": {"under a fifth of the way": 22, "on their way": 1, "over four fifths of the way": 1}}, "top": {"r²SCAN+rVV10": {"a_A": 3.202, "c_A": 4.865, "c_over_a": 1.519, "mean_u": 0.4096, "least_and_most_buckling_of_a_column_A": [-0.21, 0.65], "volume_per_cation_site_A3": 21.6, "by_element": {"Al": {"coordination": 3.8, "bond_A": 1.883, "bader_charge_e": 2.5}, "Ta": {"coordination": 4.0, "bond_A": 1.972, "bader_charge_e": 2.54}, "Li": {"coordination": 3.5, "bond_A": 2.007, "bader_charge_e": 0.87}, "N": {"coordination": 3.8, "bond_A": 1.907, "bader_charge_e": -2.3}}}, "gap_eV": {"r²SCAN+rVV10": 0.44, "HSE06": 1.1}}}, "changes": {"from": "AlN, stress-free", "the barrier to uniform reversal by the layered hexagonal structure, in meV per formula unit": {"r²SCAN+rVV10": -151.2, "r²SCAN": -150.0, "PBEsol": -146.2, "LDA": -151.6, "HSE06": -149.6, "methods_agree_on_the_sign": "yes"}, "the barrier on the lowest free path found, in meV per formula unit": {"r²SCAN+rVV10": -83.0, "r²SCAN": -79.3, "PBEsol": -81.0, "LDA": -85.5, "HSE06": -80.8, "methods_agree_on_the_sign": "yes"}, "the polarisation that reverses by the layered hexagonal structure, in μC/cm²": {"r²SCAN+rVV10": -24.7, "r²SCAN": -24.1, "PBEsol": -26.0, "LDA": -27.3, "methods_agree_on_the_sign": "yes"}}, "r²SCAN+rVV10_structure_at_the_top_by_the_layered_hexagonal_structure": {"cell_A": [[10.031, 0.0, 0.0], [0.0, 11.583, 0.0], [0.0, 0.0, 8.485]], "fractional_positions": {"Al": "0.9857 0.0058 0.9762; 0.1602 0.2465 0.9634; 0.9999 0.1661 0.2255; 0.1645 0.4087 0.2143; 0.9820 0.0009 0.4693; 0.1637 0.2463 0.4875; 0.9949 0.1662 0.7221; 0.1580 0.4105 0.7367; 0.0059 0.5071 0.9646; 0.0114 0.6737 0.2135; 0.1658 0.9365 0.2487; 0.0019 0.5056 0.4839; 0.1663 0.7566 0.4716; 0.0061 0.6701 0.7276; 0.1562 0.9344 0.6916; 0.3290 0.1681 0.2409; 0.5020 0.4072 0.2265; 0.4994 0.2450 0.4819; 0.3361 0.4912 0.9704; 0.5124 0.7434 0.9458; 0.4842 0.9281 0.2203; 0.5063 0.7539 0.5039; 0.4888 0.9190 0.7331; 0.8308 0.2452 0.9606; 0.6608 0.1576 0.2251; 0.6573 0.9914 0.4732; 0.8292 0.2435 0.4875; 0.6668 0.1558 0.7224; 0.8404 0.4145 0.7239; 0.6684 0.4990 0.9465; 0.8475 0.7549 0.9634; 0.8235 0.9252 0.2104; 0.6707 0.4973 0.5018; 0.8460 0.7573 0.4856; 0.6824 0.6680 0.7207; 0.8228 0.9225 0.7367", "Ta": "0.2176 0.7894 0.9312; 0.4983 0.2499 0.9497; 0.3389 0.6615 0.2196; 0.3346 0.4902 0.5070; 0.8383 0.4124 0.2234; 0.6770 0.6678 0.2294", "Li": "0.3280 0.0123 0.9895; 0.3386 0.0066 0.4929; 0.3243 0.1540 0.7283; 0.5110 0.4149 0.7247; 0.3454 0.6624 0.7120; 0.6518 0.9909 0.9761", "N": "0.9892 0.0053 0.2250; 0.1552 0.2521 0.2249; 0.9930 0.1672 0.4742; 0.1578 0.4177 0.4739; 0.9877 0.0051 0.7234; 0.1454 0.2552 0.7281; 0.9921 0.1689 0.9771; 0.1629 0.4193 0.9771; 0.0051 0.5045 0.2253; 0.1768 0.7536 0.2377; 0.0054 0.6668 0.4733; 0.1385 0.9133 0.4670; 0.0005 0.5040 0.7269; 0.1611 0.7587 0.7212; 0.0130 0.6703 0.9780; 0.1419 0.9261 0.9816; 0.3244 0.0090 0.2244; 0.5064 0.2491 0.2347; 0.3302 0.1903 0.4641; 0.5105 0.4196 0.4652; 0.3219 0.9784 0.7279; 0.5131 0.2470 0.7250; 0.3278 0.1866 0.9856; 0.5071 0.4231 0.9874; 0.3314 0.4895 0.2133; 0.5079 0.7438 0.2326; 0.3383 0.6609 0.4752; 0.5019 0.9053 0.4678; 0.3250 0.4877 0.7261; 0.5222 0.7464 0.7233; 0.3550 0.6527 0.9847; 0.4697 0.8898 0.9878; 0.6584 0.9974 0.2338; 0.8311 0.2479 0.2262; 0.6689 0.1641 0.4737; 0.8380 0.4162 0.4766; 0.6580 0.9963 0.7160; 0.8299 0.2512 0.7249; 0.6711 0.1698 0.9795; 0.8380 0.4181 0.9756; 0.6683 0.4963 0.2283; 0.8444 0.7531 0.2254; 0.6802 0.6626 0.4755; 0.8263 0.9142 0.4739; 0.6861 0.5054 0.7249; 0.8428 0.7511 0.7258; 0.6806 0.6624 0.9782; 0.8353 0.9115 0.9755"}}, "run_times": ["one route's r²SCAN+rVV10 relaxations and elastic bands in our DFT code, with starts and steps from PET-MAD (96 atoms): 1,006 s on 8 vCPUs (AMD EPYC 9755).", "a search for paths with PET-MAD, and its r²SCAN+rVV10 saddles in our DFT code, 2 runs (96 atoms): 3,413 to 7,465 s each on 16 vCPUs (AMD EPYC 9755).", "r²SCAN+rVV10 single points in our DFT code, with a search for lower electronic states and Bader charges (96 atoms): 1,277 s on 8 vCPUs (AMD EPYC 9755).", "the phases, bands and saddle relaxed again in r²SCAN, in our DFT code, with steps from PET-MAD (96 atoms): 693 s on 8 vCPUs (AMD EPYC 9755).", "r²SCAN single points in our DFT code, with a search for lower electronic states (96 atoms): 1,471 s on 8 vCPUs (AMD EPYC 9755).", "the phases, bands and saddle relaxed again in PBEsol, in our DFT code, with steps from PET-MAD (96 atoms): 610 s on 8 vCPUs (AMD EPYC 9755).", "PBEsol single points in our DFT code, with a search for lower electronic states (96 atoms): 557 s on 8 vCPUs (AMD EPYC 9755).", "the phases, bands and saddle relaxed again in LDA, in our DFT code, with steps from PET-MAD (96 atoms): 437 s on 8 vCPUs (AMD EPYC 9755).", "LDA single points in our DFT code, with a search for lower electronic states (96 atoms): 358 s on 8 vCPUs (AMD EPYC 9755).", "HSE06 single points in our DFT code, with a search for lower electronic states (96 atoms): 129 s on one H100.", "r²SCAN+rVV10 single points in our DFT code, with a search for lower electronic states and Berry phases (96 atoms): 857 s on 8 vCPUs (AMD EPYC 9755).", "r²SCAN single points in our DFT code, with a search for lower electronic states and Berry phases (96 atoms): 1,089 s on 8 vCPUs (AMD EPYC 9755).", "PBEsol single points in our DFT code, with a search for lower electronic states and Berry phases (96 atoms): 324 s on 8 vCPUs (AMD EPYC 9755).", "LDA single points in our DFT code, with a search for lower electronic states and Berry phases (96 atoms): 254 s on 8 vCPUs (AMD EPYC 9755)."]}